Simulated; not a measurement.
{"series": "Single impacts of Ar at 50 eV on amorphous Al₂O₃, along the normal, aimed at a point 0.1 Å from the middle of the widest gap between the top atoms", "what_changes": "the surface's ending or coverage, and with it the atoms at the aim", "about": "These values are gathered from the members' own records, and the series may have further members that aren't given here. A pair of members is compared in the methods that have both. The methods disagree on it if two put it in opposite orders, each by more than any stated margin, and it's otherwise too close to tell if one is within that margin. Signs are counted likewise. A percentage is null where the mean size is within the margin. Agreement between methods doesn't show that they're right.", "quantities": [{"quantity": "the share of its energy that the projectile takes away, in %", "methods_and_checks": ["Each value is from one trajectory of a neutral atom into a slab at rest, by Born–Oppenheimer dynamics in VASP in the functional that is named. It hasn't been checked against measurements. The periodic cells are small, which can change what leaves and the damage. Such cells were tested against much larger ones with Ar, on a learned potential. Where either cell lost an atom off its top, both lost as many in about 70%. The counts of broken bonds differed by 28% of their mean. Bonds are judged by distance."], "members": [{"member": "a rearranged form of amorphous Al₂O₃ with F", "note": "In r²SCAN: The Ar is reflected, and keeps 1.97 eV (3.9% of its energy). Nothing else leaves within 264 fs. The impact reaches the slab's back, so the slab wasn't relaxed. Its own record lists a doubt.", "r²SCAN": 3.9}, {"member": "bare amorphous Al₂O₃", "note": "In r²SCAN: The Ar is reflected, and keeps 1.12 eV (2.2% of its energy). Nothing else leaves within 700 fs. Once relaxed, atoms of the slab that have moved by over 1 Å: 2 Al and 3 O (the deepest began 3.9 Å beneath the host's top), of which 2 took a like atom's place. The furthest move is 2.31 Å. Bonds between its remaining atoms that are broken: 7 Al–O. New ones: 11 Al–O (1.81 to 2.06 Å). Its own record lists a doubt.", "r²SCAN": 2.2}]}, {"quantity": "the projectile's greatest depth beneath the top layer of Al atoms, in Å", "methods_and_checks": ["Each value is from one trajectory of a neutral atom into a slab at rest, by Born–Oppenheimer dynamics in VASP in the functional that is named. It hasn't been checked against measurements. That layer's height is the one above which the slab at rest has about one such atom per 30 Å²."], "members": [{"member": "a rearranged form of amorphous Al₂O₃ with F", "note": "Its highest Al, which is bonded to 3 O and 1 F, lies 0.9 Å above that layer, and its highest atom of any kind 2.3 Å. Its own record lists a doubt.", "r²SCAN": -0.4}, {"member": "bare amorphous Al₂O₃", "note": "Its highest Al, which is bonded to 3 O, lies 0.8 Å above that layer, and its highest atom of any kind 1.3 Å. Its own record lists a doubt.", "r²SCAN": 3.75}]}, {"quantity": "the greatest kinetic energy of any of the slab's atoms, in eV", "methods_and_checks": ["Each value is from one trajectory of a neutral atom into a slab at rest, by Born–Oppenheimer dynamics in VASP in the functional that is named. It hasn't been checked against measurements."], "members": [{"member": "a rearranged form of amorphous Al₂O₃ with F", "note": "Its own record lists a doubt.", "r²SCAN": 21.05}, {"member": "bare amorphous Al₂O₃", "note": "Its own record lists a doubt.", "r²SCAN": 16.54}]}, {"quantity": "the potential energy at the step with the greatest force on the projectile, in eV", "methods_and_checks": ["Single points in VASP on structures from one r²SCAN trajectory for each member, counted from the slab at rest and the projectile far away. All the methods share those structures, and what an impact leaves is partly chance, so their agreement doesn't make a jump between members a trend. No such energy has been checked against a measurement."], "members": [{"member": "a rearranged form of amorphous Al₂O₃ with F", "note": "Its own record lists a doubt.", "r²SCAN": 25.35, "r²SCAN+rVV10": 25.2, "PBEsol": 24.55, "RPBE": 26.08}, {"member": "bare amorphous Al₂O₃", "note": "Its own record lists a doubt.", "r²SCAN": 15.22, "r²SCAN+rVV10": 15.04, "PBEsol": 14.43, "RPBE": 15.74}], "agreement": {"margin": 0.2, "all methods": {"on_each_member's_sign": {"agree": 2, "disagree": 0}, "on_each_pair's_order": {"agree": 1, "disagree": 0}}, "r²SCAN+rVV10 against r²SCAN": {"on_each_member's_sign": {"agree": 2, "disagree": 0}, "on_each_pair's_order": {"agree": 1, "disagree": 0}, "mean_difference": -0.165, "mean_absolute_difference_as_percent_of_the_mean_size": 0.8, "mean_absolute_difference_in_changes_between_members_as_percent_of_their_mean_size": 0.3}, "PBEsol against r²SCAN": {"on_each_member's_sign": {"agree": 2, "disagree": 0}, "on_each_pair's_order": {"agree": 1, "disagree": 0}, "mean_difference": -0.795, "mean_absolute_difference_as_percent_of_the_mean_size": 3.9, "mean_absolute_difference_in_changes_between_members_as_percent_of_their_mean_size": 0.1}, "RPBE against r²SCAN": {"on_each_member's_sign": {"agree": 2, "disagree": 0}, "on_each_pair's_order": {"agree": 1, "disagree": 0}, "mean_difference": 0.625, "mean_absolute_difference_as_percent_of_the_mean_size": 3.1, "mean_absolute_difference_in_changes_between_members_as_percent_of_their_mean_size": 2.1}}}]}